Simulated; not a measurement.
{"formula": "MgCoSb", "space_group": "R-3m", "property": "orbital make-up of the electronic states", "method": {"name": "r²SCAN, with Löwdin's projections of the states", "program": "our DFT code", "known_error": "In our tests on 61 crystals, our DFT code and VASP agreed within 0.05 eV on a centre and 1 point on a share nine times in ten, but another choice of orbitals often changes a share by 10 to 60% of itself, and typically moves a centre by 0.1 eV, or by 0.3 for an early metal's d and 0.7 for a metal's p."}, "notes": ["Our DFT code projects the states on free atoms' orbitals, made orthogonal by Löwdin's method, and our own script averages over energy, so counts and shares are approximate.", "A shell's centre is the mean energy of the middle 80% of its filled states, over all its element's atoms, and its marks are the means around their 10% and 90% points. Its count includes its share of the bonds, so a formally empty shell has one too.", "Energies are from the Fermi level, and states are counted down to −12 eV, or −17 for Sb 5s and Sb 5p. A shell may have gaps between its marks, so its centre is a mean and needn't be a level. Weight in a distant band can pull a mark far out, and the centre too.", "Densities of states are of both spins, and are converged to about 5%, except beside narrow peaks and in dips. Those at the Fermi level are averaged over about 0.1 eV, so beside a steep edge they take in its tail.", "The rest of the states lies in shells that aren't named, such as most elements' outer s, or in no orbital, as between the atoms. Most metals' empty p shells aren't projected on, so their neighbours' counts and shares take in part of that weight.", "These states are calculated without spin–orbit coupling, which would split Sb 5p.", "The remaining notes are on the crystal's structure and ground state.", "r²SCAN puts the magnetic metals Cr, Fe and Co too low in energy beside many of their compounds, so one that has been made can seem unstable, most of all where that element is among its competing phases.", "r²SCAN can give a metal moments that are too large, or that the real one lacks, and can choose the wrong order."], "caution": "The crystal's structure or ground state is in some doubt; see the notes after the results.", "values": {"filled_shells": {"Co 3d": {"electrons_per_atom": 8.1, "centre_eV": -1.88, "lower_mark_eV": -3.7, "upper_mark_eV": -0.6}, "Sb 5s": {"electrons_per_atom": 1.7, "centre_eV": -10.3, "lower_mark_eV": -11.4, "upper_mark_eV": -6.8}, "Sb 5p": {"electrons_per_atom": 4.3, "centre_eV": -3.72, "lower_mark_eV": -6.0, "upper_mark_eV": -1.2}}, "states_at_the_fermi_level_per_eV_per_atom": 0.47, "mean_states_per_eV_per_atom_in_ranges_from_the_fermi_level": {"−1.5 to 0 eV": 0.95, "−0.3 to 0 eV": 0.49, "0 to 0.3 eV": 0.5, "0 to 1.5 eV": 0.43}, "shares_at_the_fermi_level_percent": {"Co 3d": 68, "Sb 5p": 21, "Sb 5s": 2, "the rest": 9}, "states_at_the_fermi_level_per_eV_per_atom_of_its_element": {"Co 3d": 0.96, "Sb 5s": 0.027, "Sb 5p": 0.3}}, "structure": {"cell": {"a": 4.318, "c": 20.074}, "sites": [["Mg", "6c", 0, 0, 0.2382], ["Co", "6c", 0, 0, 0.3699], ["Sb", "3a", 0, 0, 0], ["Sb", "3b", 0, 0, 0.5]], "relaxed_in": "r²SCAN", "starting_structure": "a calculated one from the Alexandria database"}, "ground_state": {"method": "r²SCAN", "program": "our DFT code", "energy_above_hull_meV_per_atom": 165, "magnetic_order": "antiferromagnetic"}, "notes_on_the_results": {"notes": ["Within 1.5 eV of the Fermi level the density of states, per eV and atom and averaged over about 0.1 eV, is highest (1.40) at −1.40 eV. It stays above half of that from −2.28 to −0.53 eV, which reaches beyond those 1.5 eV. Within 1.5 eV of the Fermi level it is lowest (0.16) at the upper end of that range.", "The remaining notes are on the crystal's structure and ground state.", "Another structure of this formula, one from Alexandria in space group P4/nmm, lies 68 meV per atom below the crystal.", "In its magnetic order, a distortion strains the crystal by up to 0.3% and shifts atoms by up to 0.02 Å, which is averaged out in the structure that is given."]}, "run_times": {"this_property": ["Our DFT code, r²SCAN single point with density of states (12 atoms, 405 k-points, 2,304-point k-mesh for the density of states, spin-polarised): 2.1 min on 16 vCPUs (Intel Xeon)."]}}